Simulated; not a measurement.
{"material": "amorphous Al₀.₈La₀.₂O₁.₅ on 4H-SiC", "family": "amorphous insulators on GaN and silicon carbide", "design": {"channel": "4H-SiC", "host": "Al", "guest": "La", "share": 0.2, "nitrogen": 0}, "what": "one periodic stack of amorphous Al₀.₈La₀.₂O₁.₅ and 4H-SiC(0001), with two interfaces", "formula": "Al35La9C120H24O78Si120", "method": "Quenched from the melt with the learned potential PET-MAD, and partly relaxed in r²SCAN with the channel's inner planes held. The barriers use this stack's line-up, HSE06 edges for the channel, and dielectric-dependent PBE0 edges for the vibrating glass. The channel is two mirrored halves, whose backs are capped with hydrogen and face each other across a gap.", "check_against_measurements": {"summary": "Barriers for holes were compared with 18 photoemission values from three groups, mostly of simple oxides on GaN. A change of insulator within one group's values was 0.63 eV off, against 1.03 eV for predicting no change, but among the metal oxides alone it was hardly better than predicting no change. Barriers for electrons failed the same check (1.6 eV off, no better than no change), and oxynitrides, the interface's own dipole and the other properties are unchecked.", "properties": {"barrier for holes": {"bar": "missed, with an error in a change of 0.63 eV, where 0.5 was allowed and predicting no change gives 1.03", "least_change_taken_as_resolved": "0.65 eV"}}, "failed": {"barrier for electrons": "an error in a change of 1.63 eV, against a bar of 0.50 and 1.60 for predicting no change"}}, "known_limit": "Against 12 measured cases on GaN and SiC, ten of this method's conduction edges were within about 0.8 eV, as often high as low. MgO's was about 3 eV too low, and that of an oxide of Al and Ti 1.5 eV too high. So a change in the barrier for electrons between insulators was no better than predicting none.", "caveats": ["By our own rule, a cell is partly crystallised if its cations' strongest Bragg peak is over half a perfect crystal's. Glassy ones have 0.15 to 0.4 of it, and some lie between.", "The hybrid's gaps of these glasses can miss those of real films by about 2 eV either way. Silica's is 9.9 eV against a measured 8.9 (Afanas'ev and Stesmans, 2000), and MgO's barriers on GaN are 2.3 eV for holes and 0.1 for electrons, against a measured 1.2 and 2.8 (Supardan and colleagues, 2019)."], "against_photoemission": "This very pair wasn't compared. In the check's Al₂O₃ on 4H-SiC, the insulator's conduction edge over the channel's valence edge is 0.82 eV below one group's measured value, and the barrier for holes is 0.71 eV above one group's measured value. This design may miss by another amount.", "quench_ps": 13.8, "partly_crystallised": false, "strongest_bragg_peak_of_the_cations": 0.195, "barriers_ev": {"electrons": 0.943, "holes": 2.645}, "r2scan_gap_at_one_k_point_ev": 2.735, "largest_force_left_ev_angstrom": 0.084, "structure_from_learned_potential": {"lattice_angstrom": [[9.228, 5.328, 0.0], [-9.228, 5.328, 0.0], [0.0, 0.0, 45.15]], "sites_fractional": [["Si", 0.0099, 0.5071, 0.6068], ["Si", 0.1632, 0.8384, 0.606], ["Si", 0.996, 0.0051, 0.6078], ["Si", 0.1686, 0.3381, 0.6049], ["Si", 0.3355, 0.6826, 0.6075], ["Si", 0.3287, 0.1669, 0.6064], ["Si", 0.4975, 0.5017, 0.6075], ["Si", 0.6651, 0.8375, 0.6058], ["Si", 0.5073, 0.0094, 0.606], ["Si", 0.6696, 0.3393, 0.6094], ["Si", 0.8336, 0.6759, 0.6083], ["Si", 0.8363, 0.177, 0.6061], ["C", 0.1685, 0.6749, 0.5922], ["C", 0.3346, 0.0032, 0.5935], ["C", 0.1641, 0.169, 0.5924], ["C", 0.3348, 0.5094, 0.594], ["C", 0.5024, 0.8402, 0.592], ["C", 0.5008, 0.336, 0.5942], ["C", 0.665, 0.6686, 0.5936], ["C", 0.8318, 0.0063, 0.5934], ["C", 0.6712, 0.1776, 0.5928], ["C", 0.837, 0.507, 0.5957], ["C", 0.9979, 0.8399, 0.593], ["C", 0.0027, 0.3383, 0.5919], ["Si", 0.167, 0.6679, 0.5509], ["Si", 0.3335, 0.0003, 0.5513], ["Si", 0.1658, 0.1664, 0.5509], ["Si", 0.3339, 0.5022, 0.5515], ["Si", 0.5001, 0.8341, 0.5507], ["Si", 0.5006, 0.3338, 0.5517], ["Si", 0.6662, 0.6665, 0.5514], ["Si", 0.8332, 0.0012, 0.5512], ["Si", 0.6676, 0.169, 0.5511], ["Si", 0.8337, 0.5012, 0.5522], ["Si", 0.9994, 0.8343, 0.5512], ["Si", 0.0002, 0.3339, 0.5506], ["C", 0.1667, 0.5, 0.5374], ["C", 0.3333, 0.8333, 0.5374], ["C", 0.1667, 1.0, 0.5374], ["C", 0.3333, 0.3333, 0.5374], ["C", 0.5, 0.6667, 0.5374], ["C", 0.5, 0.1667, 0.5374], ["C", 0.6667, 0.5, 0.5374], ["C", 0.8333, 0.8333, 0.5374], ["C", 0.6667, 1.0, 0.5374], ["C", 0.8333, 0.3333, 0.5374], ["C", 0.0, 0.6667, 0.5374], ["C", 0.0, 0.1667, 0.5374], ["Si", 0.1667, 0.5, 0.4954], ["Si", 0.3333, 0.8333, 0.4954], ["Si", 0.1667, 1.0, 0.4954], ["Si", 0.3333, 0.3333, 0.4954], ["Si", 0.5, 0.6667, 0.4954], ["Si", 0.5, 0.1667, 0.4954], ["Si", 0.6667, 0.5, 0.4954], ["Si", 0.8333, 0.8333, 0.4954], ["Si", 0.6667, 1.0, 0.4954], ["Si", 0.8333, 0.3333, 0.4954], ["Si", 0.0, 0.6667, 0.4954], ["Si", 0.0, 0.1667, 0.4954], ["C", 0.1667, 0.6667, 0.4815], ["C", 0.3333, 0.0, 0.4815], ["C", 0.1667, 0.1667, 0.4815], ["C", 0.3333, 0.5, 0.4815], ["C", 0.5, 0.8333, 0.4815], ["C", 0.5, 0.3333, 0.4815], ["C", 0.6667, 0.6667, 0.4815], ["C", 0.8333, 0.0, 0.4815], ["C", 0.6667, 0.1667, 0.4815], ["C", 0.8333, 0.5, 0.4815], ["C", 0.0, 0.8333, 0.4815], ["C", 0.0, 0.3333, 0.4815], ["Si", 0.1667, 0.6667, 0.4396], ["Si", 0.3333, 0.0, 0.4396], ["Si", 0.1667, 0.1667, 0.4396], ["Si", 0.3333, 0.5, 0.4396], ["Si", 0.5, 0.8333, 0.4396], ["Si", 0.5, 0.3333, 0.4396], ["Si", 0.6667, 0.6667, 0.4396], ["Si", 0.8333, 0.0, 0.4396], ["Si", 0.6667, 0.1667, 0.4396], ["Si", 0.8333, 0.5, 0.4396], ["Si", 0.0, 0.8333, 0.4396], ["Si", 0.0, 0.3333, 0.4396], ["C", 1.0, 0.5, 0.4258], ["C", 0.1667, 0.8333, 0.4258], ["C", 0.0, 0.0, 0.4258], ["C", 0.1667, 0.3333, 0.4258], ["C", 0.3333, 0.6667, 0.4258], ["C", 0.3333, 0.1667, 0.4258], ["C", 0.5, 0.5, 0.4258], ["C", 0.6667, 0.8333, 0.4258], ["C", 0.5, 1.0, 0.4258], ["C", 0.6667, 0.3333, 0.4258], ["C", 0.8333, 0.6667, 0.4258], ["C", 0.8333, 0.1667, 0.4258], ["Si", 1.0, 0.5, 0.3839], ["Si", 0.1667, 0.8333, 0.3839], ["Si", 0.0, 0.0, 0.3839], ["Si", 0.1667, 0.3333, 0.3839], ["Si", 0.3333, 0.6667, 0.3839], ["Si", 0.3333, 0.1667, 0.3839], ["Si", 0.5, 0.5, 0.3839], ["Si", 0.6667, 0.8333, 0.3839], ["Si", 0.5, 1.0, 0.3839], ["Si", 0.6667, 0.3333, 0.3839], ["Si", 0.8333, 0.6667, 0.3839], ["Si", 0.8333, 0.1667, 0.3839], ["C", 0.1667, 0.6667, 0.3699], ["C", 0.3333, 0.0, 0.3699], ["C", 0.1667, 0.1667, 0.3699], ["C", 0.3333, 0.5, 0.3699], ["C", 0.5, 0.8333, 0.3699], ["C", 0.5, 0.3333, 0.3699], ["C", 0.6667, 0.6667, 0.3699], ["C", 0.8333, 0.0, 0.3699], ["C", 0.6667, 0.1667, 0.3699], ["C", 0.8333, 0.5, 0.3699], ["C", 0.0, 0.8333, 0.3699], ["C", 0.0, 0.3333, 0.3699], ["H", 0.1667, 0.6667, 0.3462], ["H", 0.3333, 0.0, 0.3462], ["H", 0.1667, 0.1667, 0.3462], ["H", 0.3333, 0.5, 0.3462], ["H", 0.5, 0.8333, 0.3462], ["H", 0.5, 0.3333, 0.3462], ["H", 0.6667, 0.6667, 0.3462], ["H", 0.8333, 0.0, 0.3462], ["H", 0.6667, 0.1667, 0.3462], ["H", 0.8333, 0.5, 0.3462], ["H", 0.0, 0.8333, 0.3462], ["H", 0.0, 0.3333, 0.3462], ["Si", 0.9947, 0.497, 0.0003], ["Si", 0.163, 0.8319, 0.0009], ["Si", 0.9996, 0.0008, 0.9983], ["Si", 0.1637, 0.3323, 0.9984], ["Si", 0.3364, 0.6668, 0.001], ["Si", 0.3349, 0.1685, 0.9995], ["Si", 0.5003, 0.4971, 0.9987], ["Si", 0.6666, 0.8352, 0.9998], ["Si", 0.4944, 0.9948, 0.0001], ["Si", 0.6653, 0.3347, 0.0013], ["Si", 0.8351, 0.6675, 0.9998], ["Si", 0.8268, 0.1689, 0.9986], ["C", 0.1651, 0.6646, 0.0134], ["C", 0.3302, 0.9991, 0.0136], ["C", 0.1661, 0.1661, 0.0125], ["C", 0.3336, 0.4984, 0.0131], ["C", 0.5012, 0.8335, 0.0147], ["C", 0.4992, 0.3332, 0.0144], ["C", 0.6669, 0.6669, 0.0126], ["C", 0.8335, 0.0034, 0.0126], ["C", 0.6607, 0.1647, 0.0138], ["C", 0.8319, 0.5012, 0.0145], ["C", 0.9987, 0.8344, 0.014], ["C", 0.9967, 0.3321, 0.0132], ["Si", 0.1662, 0.6659, 0.0557], ["Si", 0.3329, 0.0002, 0.0557], ["Si", 0.1663, 0.1664, 0.0551], ["Si", 0.3335, 0.4995, 0.0553], ["Si", 0.5007, 0.8335, 0.0561], ["Si", 0.4996, 0.3333, 0.0559], ["Si", 0.6666, 0.6666, 0.0553], ["Si", 0.8337, 0.0011, 0.0551], ["Si", 0.6655, 0.166, 0.0557], ["Si", 0.8331, 0.5005, 0.0561], ["Si", 0.9997, 0.8338, 0.0558], ["Si", 0.9994, 0.3329, 0.0553], ["C", 0.1667, 0.5, 0.0696], ["C", 0.3333, 0.8333, 0.0696], ["C", 0.1667, 1.0, 0.0696], ["C", 0.3333, 0.3333, 0.0696], ["C", 0.5, 0.6667, 0.0696], ["C", 0.5, 0.1667, 0.0696], ["C", 0.6667, 0.5, 0.0696], ["C", 0.8333, 0.8333, 0.0696], ["C", 0.6667, 1.0, 0.0696], ["C", 0.8333, 0.3333, 0.0696], ["C", 0.0, 0.6667, 0.0696], ["C", 0.0, 0.1667, 0.0696], ["Si", 0.1667, 0.5, 0.1115], ["Si", 0.3333, 0.8333, 0.1115], ["Si", 0.1667, 1.0, 0.1115], ["Si", 0.3333, 0.3333, 0.1115], ["Si", 0.5, 0.6667, 0.1115], ["Si", 0.5, 0.1667, 0.1115], ["Si", 0.6667, 0.5, 0.1115], ["Si", 0.8333, 0.8333, 0.1115], ["Si", 0.6667, 1.0, 0.1115], ["Si", 0.8333, 0.3333, 0.1115], ["Si", 0.0, 0.6667, 0.1115], ["Si", 0.0, 0.1667, 0.1115], ["C", 0.1667, 0.6667, 0.1255], ["C", 0.3333, 0.0, 0.1255], ["C", 0.1667, 0.1667, 0.1255], ["C", 0.3333, 0.5, 0.1255], ["C", 0.5, 0.8333, 0.1255], ["C", 0.5, 0.3333, 0.1255], ["C", 0.6667, 0.6667, 0.1255], ["C", 0.8333, 0.0, 0.1255], ["C", 0.6667, 0.1667, 0.1255], ["C", 0.8333, 0.5, 0.1255], ["C", 0.0, 0.8333, 0.1255], ["C", 0.0, 0.3333, 0.1255], ["Si", 0.1667, 0.6667, 0.1673], ["Si", 0.3333, 0.0, 0.1673], ["Si", 0.1667, 0.1667, 0.1673], ["Si", 0.3333, 0.5, 0.1673], ["Si", 0.5, 0.8333, 0.1673], ["Si", 0.5, 0.3333, 0.1673], ["Si", 0.6667, 0.6667, 0.1673], ["Si", 0.8333, 0.0, 0.1673], ["Si", 0.6667, 0.1667, 0.1673], ["Si", 0.8333, 0.5, 0.1673], ["Si", 0.0, 0.8333, 0.1673], ["Si", 0.0, 0.3333, 0.1673], ["C", 1.0, 0.5, 0.1811], ["C", 0.1667, 0.8333, 0.1811], ["C", 0.0, 0.0, 0.1811], ["C", 0.1667, 0.3333, 0.1811], ["C", 0.3333, 0.6667, 0.1811], ["C", 0.3333, 0.1667, 0.1811], ["C", 0.5, 0.5, 0.1811], ["C", 0.6667, 0.8333, 0.1811], ["C", 0.5, 1.0, 0.1811], ["C", 0.6667, 0.3333, 0.1811], ["C", 0.8333, 0.6667, 0.1811], ["C", 0.8333, 0.1667, 0.1811], ["Si", 1.0, 0.5, 0.2231], ["Si", 0.1667, 0.8333, 0.2231], ["Si", 0.0, 0.0, 0.2231], ["Si", 0.1667, 0.3333, 0.2231], ["Si", 0.3333, 0.6667, 0.2231], ["Si", 0.3333, 0.1667, 0.2231], ["Si", 0.5, 0.5, 0.2231], ["Si", 0.6667, 0.8333, 0.2231], ["Si", 0.5, 1.0, 0.2231], ["Si", 0.6667, 0.3333, 0.2231], ["Si", 0.8333, 0.6667, 0.2231], ["Si", 0.8333, 0.1667, 0.2231], ["C", 0.1667, 0.6667, 0.237], ["C", 0.3333, 0.0, 0.237], ["C", 0.1667, 0.1667, 0.237], ["C", 0.3333, 0.5, 0.237], ["C", 0.5, 0.8333, 0.237], ["C", 0.5, 0.3333, 0.237], ["C", 0.6667, 0.6667, 0.237], ["C", 0.8333, 0.0, 0.237], ["C", 0.6667, 0.1667, 0.237], ["C", 0.8333, 0.5, 0.237], ["C", 0.0, 0.8333, 0.237], ["C", 0.0, 0.3333, 0.237], ["H", 0.1667, 0.6667, 0.2607], ["H", 0.3333, 0.0, 0.2607], ["H", 0.1667, 0.1667, 0.2607], ["H", 0.3333, 0.5, 0.2607], ["H", 0.5, 0.8333, 0.2607], ["H", 0.5, 0.3333, 0.2607], ["H", 0.6667, 0.6667, 0.2607], ["H", 0.8333, 0.0, 0.2607], ["H", 0.6667, 0.1667, 0.2607], ["H", 0.8333, 0.5, 0.2607], ["H", 0.0, 0.8333, 0.2607], ["H", 0.0, 0.3333, 0.2607], ["Al", 0.6717, 0.7025, 0.6689], ["O", 0.6621, 0.5635, 0.6926], ["O", 0.0364, 0.7872, 0.9107], ["O", 0.9146, 0.3765, 0.689], ["Al", 0.3231, 0.3269, 0.6625], ["O", 0.6979, 0.0499, 0.807], ["O", 0.2431, 0.8432, 0.834], ["O", 0.8029, 0.1818, 0.963], ["O", 0.83, 0.244, 0.9101], ["O", 0.1432, 0.3897, 0.8844], ["La", 0.3018, 0.4927, 0.9281], ["Al", 0.3519, 0.5886, 0.7027], ["O", 0.1617, 0.6398, 0.9265], ["O", 0.9502, 0.4553, 0.8625], ["Al", 0.8279, 0.5053, 0.877], ["O", 0.1797, 0.2001, 0.8323], ["Al", 0.5405, 0.236, 0.7356], ["O", 0.1725, 0.335, 0.6418], ["Al", 0.9953, 0.8337, 0.6696], ["O", 0.4714, 0.9649, 0.9642], ["O", 0.1422, 0.8306, 0.6423], ["O", 0.6402, 0.2663, 0.7013], ["O", 0.3188, 0.4384, 0.7888], ["Al", 0.2446, 0.5091, 0.7639], ["O", 0.2541, 0.847, 0.7752], ["Al", 0.9542, 0.3092, 0.8817], ["O", 0.5382, 0.0235, 0.6411], ["O", 0.5806, 0.4039, 0.7513], ["O", 0.1005, 0.4086, 0.7391], ["O", 0.3541, 0.18, 0.9629], ["Al", 0.7111, 0.0311, 0.8452], ["O", 0.3586, 0.0812, 0.7274], ["Al", 0.2942, 0.7525, 0.8071], ["O", 0.0055, 0.1948, 0.6879], ["La", 0.178, 0.409, 0.8314], ["Al", 0.7413, 0.2216, 0.676], ["O", 0.0282, 0.6965, 0.6884], ["O", 0.2009, 0.6082, 0.694], ["O", 0.8617, 0.6789, 0.8594], ["Al", 0.1654, 0.0296, 0.7289], ["O", 0.4619, 0.503, 0.8528], ["O", 0.1471, 0.9882, 0.6901], ["O", 0.3312, 0.6578, 0.8386], ["Al", 0.8281, 0.8295, 0.9476], ["O", 0.7052, 0.6977, 0.7997], ["O", 0.3442, 0.7272, 0.643], ["Al", 0.0745, 0.765, 0.7646], ["O", 0.422, 0.3603, 0.9116], ["O", 0.9899, 0.5896, 0.746], ["O", 0.6751, 0.3355, 0.6468], ["Al", 0.0208, 0.5436, 0.7091], ["O", 0.6437, 0.3831, 0.8686], ["Al", 0.0269, 0.3472, 0.6621], ["O", 0.3502, 0.682, 0.9649], ["O", 0.3811, 0.6305, 0.7402], ["Al", 0.5117, 0.3264, 0.9432], ["O", 0.8532, 0.684, 0.9625], ["Al", 0.4893, 0.6853, 0.8585], ["La", 0.6294, 0.996, 0.9237], ["Al", 0.6444, 0.8468, 0.7976], ["O", 0.8482, 0.5027, 0.9164], ["O", 0.5188, 0.2076, 0.8068], ["O", 0.0491, 0.506, 0.6416], ["O", 0.8262, 0.353, 0.7948], ["Al", 0.3029, 0.8022, 0.9463], ["O", 0.3063, 0.1635, 0.6419], ["Al", 0.0172, 0.069, 0.848], ["O", 0.159, 0.1767, 0.7404], ["O", 0.6429, 0.8392, 0.8413], ["O", 0.9538, 0.6715, 0.7958], ["O", 0.9007, 0.1452, 0.8561], ["Al", 0.5566, 0.1931, 0.8801], ["O", 0.5193, 0.7294, 0.6881], ["Al", 0.6074, 0.3894, 0.6794], ["O", 0.9743, 0.9931, 0.6442], ["La", 0.2162, 0.7174, 0.8788], ["O", 0.278, 0.4042, 0.6939], ["O", 0.6101, 0.0711, 0.8694], ["O", 0.5027, 0.4785, 0.9627], ["La", 0.4826, 0.8941, 0.7422], ["O", 0.6563, 0.8325, 0.6426], ["Al", 0.4662, 0.368, 0.8744], ["O", 0.8359, 0.8521, 0.6893], ["Al", 0.8657, 0.025, 0.6738], ["O", 0.6993, 0.0331, 0.6845], ["Al", 0.9212, 0.819, 0.8884], ["O", 0.4469, 0.7172, 0.894], ["O", 0.966, 0.9284, 0.8224], ["O", 0.4872, 0.4877, 0.6445], ["Al", 0.8162, 0.3426, 0.9415], ["O", 0.052, 0.9988, 0.8795], ["La", 0.7547, 0.7171, 0.7388], ["O", 0.1503, 0.5661, 0.7912], ["O", 0.8275, 0.699, 0.6446], ["Al", 0.1242, 0.2835, 0.7182], ["Al", 0.523, 0.8829, 0.6655], ["O", 0.0254, 0.8736, 0.7463], ["O", 0.4218, 0.2688, 0.6858], ["Al", 0.9975, 0.6471, 0.9386], ["Al", 0.3398, 0.068, 0.6853], ["O", 0.8564, 0.2022, 0.6432], ["O", 0.3688, 0.9076, 0.6844], ["O", 0.3503, 0.9111, 0.913], ["O", 0.4613, 0.7985, 0.7909], ["O", 0.7917, 0.8264, 0.9101], ["La", 0.2326, 0.0458, 0.9188], ["O", 0.6693, 0.3457, 0.9644], ["O", 0.1605, 0.8215, 0.9639], ["O", 0.9646, 0.4908, 0.964], ["O", 0.9898, 0.982, 0.9617], ["O", 0.3872, 0.1729, 0.8673], ["Al", 0.6664, 0.1891, 0.7922], ["Al", 0.2038, 0.7388, 0.6684], ["La", 0.2776, 0.0546, 0.8181], ["O", 0.6865, 0.8648, 0.758], ["O", 0.5496, 0.2042, 0.9187], ["O", 0.6802, 0.8411, 0.9631], ["Al", 0.8677, 0.7419, 0.8204], ["Al", 0.962, 0.5106, 0.783], ["O", 0.1609, 0.3329, 0.9628], ["La", 0.5288, 0.4364, 0.7976], ["O", 0.6074, 0.1389, 0.7557]]}, "structure_after_r2scan": {"lattice_angstrom": [[9.228, 5.328, 0.0], [-9.228, 5.328, 0.0], [0.0, 0.0, 45.15]], "sites_fractional": [["Si", 0.0097, 0.5041, 0.6072], ["Si", 0.1636, 0.835, 0.6061], ["Si", 0.9963, 0.0013, 0.6079], ["Si", 0.1685, 0.3351, 0.6052], ["Si", 0.3353, 0.6781, 0.6073], ["Si", 0.3283, 0.1647, 0.6062], ["Si", 0.4979, 0.4991, 0.6077], ["Si", 0.6648, 0.8333, 0.606], ["Si", 0.5075, 0.006, 0.6065], ["Si", 0.6689, 0.3356, 0.6093], ["Si", 0.8336, 0.6716, 0.6082], ["Si", 0.8357, 0.1735, 0.606], ["C", 0.1683, 0.6717, 0.5923], ["C", 0.3349, 0.0007, 0.5938], ["C", 0.1634, 0.1664, 0.5923], ["C", 0.3348, 0.5062, 0.594], ["C", 0.5024, 0.8372, 0.5922], ["C", 0.5007, 0.3337, 0.5942], ["C", 0.6652, 0.6657, 0.5935], ["C", 0.8316, 0.0029, 0.5937], ["C", 0.6703, 0.174, 0.5929], ["C", 0.8369, 0.5037, 0.5957], ["C", 0.9985, 0.8368, 0.5931], ["C", 0.0025, 0.3356, 0.5921], ["Si", 0.167, 0.6674, 0.551], ["Si", 0.3336, 0.9998, 0.5515], ["Si", 0.1653, 0.1659, 0.551], ["Si", 0.3339, 0.5016, 0.5515], ["Si", 0.5002, 0.8337, 0.5509], ["Si", 0.5006, 0.3334, 0.5518], ["Si", 0.6661, 0.6659, 0.5514], ["Si", 0.8331, 0.0007, 0.5514], ["Si", 0.6674, 0.1684, 0.5512], ["Si", 0.8339, 0.5005, 0.5523], ["Si", 0.9995, 0.8339, 0.5513], ["Si", 0.0003, 0.3336, 0.5508], ["C", 0.1667, 0.5, 0.5374], ["C", 0.3333, 0.8333, 0.5374], ["C", 0.1667, 1.0, 0.5374], ["C", 0.3333, 0.3333, 0.5374], ["C", 0.5, 0.6667, 0.5374], ["C", 0.5, 0.1667, 0.5374], ["C", 0.6667, 0.5, 0.5374], ["C", 0.8333, 0.8333, 0.5374], ["C", 0.6667, 1.0, 0.5374], ["C", 0.8333, 0.3333, 0.5374], ["C", 0.0, 0.6667, 0.5374], ["C", 0.0, 0.1667, 0.5374], ["Si", 0.1667, 0.5, 0.4954], ["Si", 0.3333, 0.8333, 0.4954], ["Si", 0.1667, 1.0, 0.4954], ["Si", 0.3333, 0.3333, 0.4954], ["Si", 0.5, 0.6667, 0.4954], ["Si", 0.5, 0.1667, 0.4954], ["Si", 0.6667, 0.5, 0.4954], ["Si", 0.8333, 0.8333, 0.4954], ["Si", 0.6667, 1.0, 0.4954], ["Si", 0.8333, 0.3333, 0.4954], ["Si", 0.0, 0.6667, 0.4954], ["Si", 0.0, 0.1667, 0.4954], ["C", 0.1667, 0.6667, 0.4815], ["C", 0.3333, 0.0, 0.4815], ["C", 0.1667, 0.1667, 0.4815], ["C", 0.3333, 0.5, 0.4815], ["C", 0.5, 0.8333, 0.4815], ["C", 0.5, 0.3333, 0.4815], ["C", 0.6667, 0.6667, 0.4815], ["C", 0.8333, 0.0, 0.4815], ["C", 0.6667, 0.1667, 0.4815], ["C", 0.8333, 0.5, 0.4815], ["C", 0.0, 0.8333, 0.4815], ["C", 0.0, 0.3333, 0.4815], ["Si", 0.1667, 0.6667, 0.4396], ["Si", 0.3333, 0.0, 0.4396], ["Si", 0.1667, 0.1667, 0.4396], ["Si", 0.3333, 0.5, 0.4396], ["Si", 0.5, 0.8333, 0.4396], ["Si", 0.5, 0.3333, 0.4396], ["Si", 0.6667, 0.6667, 0.4396], ["Si", 0.8333, 0.0, 0.4396], ["Si", 0.6667, 0.1667, 0.4396], ["Si", 0.8333, 0.5, 0.4396], ["Si", 0.0, 0.8333, 0.4396], ["Si", 0.0, 0.3333, 0.4396], ["C", 1.0, 0.5, 0.4258], ["C", 0.1667, 0.8333, 0.4258], ["C", 0.0, 0.0, 0.4258], ["C", 0.1667, 0.3333, 0.4258], ["C", 0.3333, 0.6667, 0.4258], ["C", 0.3333, 0.1667, 0.4258], ["C", 0.5, 0.5, 0.4258], ["C", 0.6667, 0.8333, 0.4258], ["C", 0.5, 1.0, 0.4258], ["C", 0.6667, 0.3333, 0.4258], ["C", 0.8333, 0.6667, 0.4258], ["C", 0.8333, 0.1667, 0.4258], ["Si", 1.0, 0.5, 0.3839], ["Si", 0.1667, 0.8333, 0.3839], ["Si", 0.0, 0.0, 0.3839], ["Si", 0.1667, 0.3333, 0.3839], ["Si", 0.3333, 0.6667, 0.3839], ["Si", 0.3333, 0.1667, 0.3839], ["Si", 0.5, 0.5, 0.3839], ["Si", 0.6667, 0.8333, 0.3839], ["Si", 0.5, 1.0, 0.3839], ["Si", 0.6667, 0.3333, 0.3839], ["Si", 0.8333, 0.6667, 0.3839], ["Si", 0.8333, 0.1667, 0.3839], ["C", 0.1667, 0.6667, 0.3699], ["C", 0.3333, 0.0, 0.3699], ["C", 0.1667, 0.1667, 0.3699], ["C", 0.3333, 0.5, 0.3699], ["C", 0.5, 0.8333, 0.3699], ["C", 0.5, 0.3333, 0.3699], ["C", 0.6667, 0.6667, 0.3699], ["C", 0.8333, 0.0, 0.3699], ["C", 0.6667, 0.1667, 0.3699], ["C", 0.8333, 0.5, 0.3699], ["C", 0.0, 0.8333, 0.3699], ["C", 0.0, 0.3333, 0.3699], ["H", 0.1667, 0.6667, 0.3462], ["H", 0.3333, 0.0, 0.3462], ["H", 0.1667, 0.1667, 0.3462], ["H", 0.3333, 0.5, 0.3462], ["H", 0.5, 0.8333, 0.3462], ["H", 0.5, 0.3333, 0.3462], ["H", 0.6667, 0.6667, 0.3462], ["H", 0.8333, 0.0, 0.3462], ["H", 0.6667, 0.1667, 0.3462], ["H", 0.8333, 0.5, 0.3462], ["H", 0.0, 0.8333, 0.3462], ["H", 0.0, 0.3333, 0.3462], ["Si", 0.9933, 0.4922, 1.0], ["Si", 0.1639, 0.8285, 0.0009], ["Si", 0.9998, 0.9968, 0.9984], ["Si", 0.1632, 0.3287, 0.9985], ["Si", 0.3366, 0.6631, 0.0011], ["Si", 0.3355, 0.1644, 0.9998], ["Si", 0.4994, 0.4932, 0.9991], ["Si", 0.6673, 0.8312, 0.0001], ["Si", 0.495, 0.9914, 0.0002], ["Si", 0.6657, 0.3324, 0.0021], ["Si", 0.8351, 0.6629, 0.0002], ["Si", 0.8254, 0.1647, 0.9988], ["C", 0.1649, 0.6609, 0.0133], ["C", 0.3308, 0.9958, 0.0137], ["C", 0.1664, 0.1628, 0.0124], ["C", 0.3329, 0.4951, 0.0133], ["C", 0.5018, 0.8302, 0.0147], ["C", 0.4987, 0.3299, 0.0148], ["C", 0.6666, 0.663, 0.0129], ["C", 0.8338, 0.0004, 0.0127], ["C", 0.6605, 0.162, 0.0141], ["C", 0.8326, 0.4983, 0.015], ["C", 0.9992, 0.831, 0.014], ["C", 0.9961, 0.3283, 0.0131], ["Si", 0.1659, 0.6651, 0.0555], ["Si", 0.3329, 0.9996, 0.0557], ["Si", 0.1663, 0.1657, 0.055], ["Si", 0.3334, 0.499, 0.0553], ["Si", 0.5009, 0.833, 0.056], ["Si", 0.4994, 0.3327, 0.056], ["Si", 0.6664, 0.6657, 0.0553], ["Si", 0.8338, 0.0007, 0.0551], ["Si", 0.6652, 0.1654, 0.0558], ["Si", 0.8333, 0.5001, 0.0562], ["Si", 0.9999, 0.8332, 0.0557], ["Si", 0.9992, 0.3323, 0.0552], ["C", 0.1667, 0.5, 0.0696], ["C", 0.3333, 0.8333, 0.0696], ["C", 0.1667, 1.0, 0.0696], ["C", 0.3333, 0.3333, 0.0696], ["C", 0.5, 0.6667, 0.0696], ["C", 0.5, 0.1667, 0.0696], ["C", 0.6667, 0.5, 0.0696], ["C", 0.8333, 0.8333, 0.0696], ["C", 0.6667, 1.0, 0.0696], ["C", 0.8333, 0.3333, 0.0696], ["C", 0.0, 0.6667, 0.0696], ["C", 0.0, 0.1667, 0.0696], ["Si", 0.1667, 0.5, 0.1115], ["Si", 0.3333, 0.8333, 0.1115], ["Si", 0.1667, 1.0, 0.1115], ["Si", 0.3333, 0.3333, 0.1115], ["Si", 0.5, 0.6667, 0.1115], ["Si", 0.5, 0.1667, 0.1115], ["Si", 0.6667, 0.5, 0.1115], ["Si", 0.8333, 0.8333, 0.1115], ["Si", 0.6667, 1.0, 0.1115], ["Si", 0.8333, 0.3333, 0.1115], ["Si", 0.0, 0.6667, 0.1115], ["Si", 0.0, 0.1667, 0.1115], ["C", 0.1667, 0.6667, 0.1255], ["C", 0.3333, 0.0, 0.1255], ["C", 0.1667, 0.1667, 0.1255], ["C", 0.3333, 0.5, 0.1255], ["C", 0.5, 0.8333, 0.1255], ["C", 0.5, 0.3333, 0.1255], ["C", 0.6667, 0.6667, 0.1255], ["C", 0.8333, 0.0, 0.1255], ["C", 0.6667, 0.1667, 0.1255], ["C", 0.8333, 0.5, 0.1255], ["C", 0.0, 0.8333, 0.1255], ["C", 0.0, 0.3333, 0.1255], ["Si", 0.1667, 0.6667, 0.1673], ["Si", 0.3333, 0.0, 0.1673], ["Si", 0.1667, 0.1667, 0.1673], ["Si", 0.3333, 0.5, 0.1673], ["Si", 0.5, 0.8333, 0.1673], ["Si", 0.5, 0.3333, 0.1673], ["Si", 0.6667, 0.6667, 0.1673], ["Si", 0.8333, 0.0, 0.1673], ["Si", 0.6667, 0.1667, 0.1673], ["Si", 0.8333, 0.5, 0.1673], ["Si", 0.0, 0.8333, 0.1673], ["Si", 0.0, 0.3333, 0.1673], ["C", 1.0, 0.5, 0.1811], ["C", 0.1667, 0.8333, 0.1811], ["C", 0.0, 0.0, 0.1811], ["C", 0.1667, 0.3333, 0.1811], ["C", 0.3333, 0.6667, 0.1811], ["C", 0.3333, 0.1667, 0.1811], ["C", 0.5, 0.5, 0.1811], ["C", 0.6667, 0.8333, 0.1811], ["C", 0.5, 1.0, 0.1811], ["C", 0.6667, 0.3333, 0.1811], ["C", 0.8333, 0.6667, 0.1811], ["C", 0.8333, 0.1667, 0.1811], ["Si", 1.0, 0.5, 0.2231], ["Si", 0.1667, 0.8333, 0.2231], ["Si", 0.0, 0.0, 0.2231], ["Si", 0.1667, 0.3333, 0.2231], ["Si", 0.3333, 0.6667, 0.2231], ["Si", 0.3333, 0.1667, 0.2231], ["Si", 0.5, 0.5, 0.2231], ["Si", 0.6667, 0.8333, 0.2231], ["Si", 0.5, 1.0, 0.2231], ["Si", 0.6667, 0.3333, 0.2231], ["Si", 0.8333, 0.6667, 0.2231], ["Si", 0.8333, 0.1667, 0.2231], ["C", 0.1667, 0.6667, 0.237], ["C", 0.3333, 0.0, 0.237], ["C", 0.1667, 0.1667, 0.237], ["C", 0.3333, 0.5, 0.237], ["C", 0.5, 0.8333, 0.237], ["C", 0.5, 0.3333, 0.237], ["C", 0.6667, 0.6667, 0.237], ["C", 0.8333, 0.0, 0.237], ["C", 0.6667, 0.1667, 0.237], ["C", 0.8333, 0.5, 0.237], ["C", 0.0, 0.8333, 0.237], ["C", 0.0, 0.3333, 0.237], ["H", 0.1667, 0.6667, 0.2607], ["H", 0.3333, 0.0, 0.2607], ["H", 0.1667, 0.1667, 0.2607], ["H", 0.3333, 0.5, 0.2607], ["H", 0.5, 0.8333, 0.2607], ["H", 0.5, 0.3333, 0.2607], ["H", 0.6667, 0.6667, 0.2607], ["H", 0.8333, 0.0, 0.2607], ["H", 0.6667, 0.1667, 0.2607], ["H", 0.8333, 0.5, 0.2607], ["H", 0.0, 0.8333, 0.2607], ["H", 0.0, 0.3333, 0.2607], ["Al", 0.6676, 0.6862, 0.6682], ["O", 0.663, 0.5501, 0.6926], ["O", 0.0324, 0.7732, 0.9119], ["O", 0.911, 0.3649, 0.6891], ["Al", 0.3244, 0.3187, 0.6625], ["O", 0.704, 0.0323, 0.8074], ["O", 0.248, 0.8238, 0.8338], ["O", 0.7948, 0.1708, 0.9633], ["O", 0.8399, 0.2293, 0.9105], ["O", 0.1498, 0.3725, 0.8847], ["La", 0.3072, 0.4833, 0.9284], ["Al", 0.3492, 0.5743, 0.7026], ["O", 0.1634, 0.6304, 0.9268], ["O", 0.957, 0.4401, 0.863], ["Al", 0.8318, 0.4887, 0.8763], ["O", 0.1894, 0.1827, 0.8335], ["Al", 0.546, 0.2193, 0.736], ["O", 0.1726, 0.3313, 0.6422], ["Al", 0.9965, 0.8246, 0.6692], ["O", 0.4732, 0.9586, 0.9643], ["O", 0.142, 0.8221, 0.6425], ["O", 0.6364, 0.2462, 0.7008], ["O", 0.3215, 0.4197, 0.7887], ["Al", 0.2454, 0.4891, 0.7639], ["O", 0.2602, 0.8294, 0.7753], ["Al", 0.9612, 0.2937, 0.8821], ["O", 0.5397, 0.0163, 0.6417], ["O", 0.59, 0.3883, 0.7516], ["O", 0.0993, 0.3892, 0.7401], ["O", 0.357, 0.1723, 0.9631], ["Al", 0.7168, 0.0139, 0.8457], ["O", 0.3612, 0.0706, 0.7282], ["Al", 0.299, 0.733, 0.8068], ["O", 0.0037, 0.1839, 0.6877], ["La", 0.1796, 0.3893, 0.8315], ["Al", 0.7394, 0.2054, 0.6753], ["O", 0.0265, 0.6858, 0.6882], ["O", 0.1979, 0.5938, 0.6938], ["O", 0.8648, 0.6625, 0.8595], ["Al", 0.1664, 0.0152, 0.7292], ["O", 0.4665, 0.4848, 0.8531], ["O", 0.1498, 0.977, 0.6903], ["O", 0.334, 0.6378, 0.8386], ["Al", 0.83, 0.8195, 0.9477], ["O", 0.7104, 0.6807, 0.8003], ["O", 0.3443, 0.7191, 0.6431], ["Al", 0.0804, 0.7493, 0.7648], ["O", 0.428, 0.3453, 0.9121], ["O", 0.9925, 0.5748, 0.7457], ["O", 0.6734, 0.328, 0.6466], ["Al", 0.0176, 0.533, 0.7082], ["O", 0.648, 0.365, 0.8682], ["Al", 0.0253, 0.3401, 0.6622], ["O", 0.3525, 0.6756, 0.9649], ["O", 0.3785, 0.6139, 0.7402], ["Al", 0.5142, 0.3205, 0.9443], ["O", 0.8521, 0.6752, 0.963], ["Al", 0.4919, 0.6661, 0.8586], ["La", 0.639, 0.9848, 0.9252], ["Al", 0.6502, 0.8297, 0.798], ["O", 0.8474, 0.4895, 0.9156], ["O", 0.5279, 0.1932, 0.8071], ["O", 0.0503, 0.5029, 0.6421], ["O", 0.8353, 0.3344, 0.7951], ["Al", 0.3046, 0.7952, 0.9462], ["O", 0.3039, 0.1613, 0.6414], ["Al", 0.0232, 0.0521, 0.8479], ["O", 0.1529, 0.1582, 0.7405], ["O", 0.6466, 0.8214, 0.8419], ["O", 0.9594, 0.6537, 0.796], ["O", 0.9082, 0.1302, 0.8559], ["Al", 0.5663, 0.178, 0.8817], ["O", 0.5164, 0.7162, 0.6882], ["Al", 0.6075, 0.3747, 0.6797], ["O", 0.974, 0.9845, 0.6444], ["La", 0.2213, 0.7023, 0.879], ["O", 0.2783, 0.39, 0.6946], ["O", 0.6178, 0.0549, 0.8703], ["O", 0.4994, 0.4716, 0.9631], ["La", 0.4891, 0.8762, 0.7424], ["O", 0.6533, 0.8214, 0.6428], ["Al", 0.4711, 0.3499, 0.8747], ["O", 0.8366, 0.8393, 0.6894], ["Al", 0.8664, 0.0119, 0.6744], ["O", 0.7005, 0.0195, 0.6844], ["Al", 0.9186, 0.8022, 0.8885], ["O", 0.4458, 0.6976, 0.894], ["O", 0.9722, 0.911, 0.8227], ["O", 0.4896, 0.4869, 0.6449], ["Al", 0.7958, 0.3223, 0.9394], ["O", 0.0516, 0.9818, 0.8801], ["La", 0.7628, 0.7031, 0.7381], ["O", 0.1549, 0.5492, 0.7912], ["O", 0.8267, 0.6907, 0.6445], ["Al", 0.1216, 0.2671, 0.7183], ["Al", 0.5215, 0.87, 0.6652], ["O", 0.0303, 0.8579, 0.7467], ["O", 0.4218, 0.2564, 0.6857], ["Al", 0.9951, 0.6299, 0.9383], ["Al", 0.3431, 0.0562, 0.6865], ["O", 0.8556, 0.1984, 0.643], ["O", 0.3676, 0.894, 0.6848], ["O", 0.3526, 0.904, 0.9131], ["O", 0.4678, 0.7813, 0.7912], ["O", 0.7916, 0.8155, 0.9103], ["La", 0.2249, 0.0291, 0.92], ["O", 0.6696, 0.3463, 0.9656], ["O", 0.1644, 0.8175, 0.9639], ["O", 0.9597, 0.4802, 0.964], ["O", 0.99, 0.9747, 0.9618], ["O", 0.394, 0.1535, 0.87], ["Al", 0.6743, 0.1725, 0.7924], ["Al", 0.2016, 0.7252, 0.6678], ["La", 0.2889, 0.0381, 0.8194], ["O", 0.6918, 0.8467, 0.7584], ["O", 0.5864, 0.2096, 0.9205], ["O", 0.684, 0.8347, 0.9634], ["Al", 0.8743, 0.7251, 0.8203], ["Al", 0.9669, 0.4923, 0.7823], ["O", 0.1616, 0.3283, 0.963], ["La", 0.5329, 0.4207, 0.7974], ["O", 0.6115, 0.1212, 0.756]]}, "definitions": "The barrier for holes is the channel's valence edge less the insulator's, and that for electrons is the insulator's conduction edge less the channel's. By our own rule, the glass's valence edge passes over one filled level for every 20 anions, which in oxides usually puts it 0.2 to 0.7 eV under the highest, and with nitrogen can put it further. Its conduction edge passes over up to as many empty levels that are spread over fewer than ten atoms.", "run_times": ["r²SCAN and HSE06 on the channel's crystal (8 atoms): 8 s on 16 vCPUs (Intel Xeon).", "melt, quench and vibrations of the glass with PET-MAD, 6 runs (115 atoms): 1,783 to 2,730 s each on 4 vCPUs (AMD EPYC).", "r²SCAN relaxation of the glass in the DFT code, 6 runs (115 atoms): 101 to 402 s each on 16 vCPUs (AMD EPYC, Intel Xeon).", "levels of the glass in the DFT code, once with HSE06 and twice with dielectric-dependent PBE0, 6 runs (115 atoms): 206 to 384 s each on 16 vCPUs (AMD EPYC, Intel Xeon).", "melt and quench of the insulator on the channel with PET-MAD, 10 runs (290 atoms): 1,241 to 2,202 s each on 16 vCPUs (AMD EPYC).", "r²SCAN relaxation of the stack in the DFT code, 10 runs (386 atoms): 205 to 325 s each on 16 vCPUs (AMD EPYC, Intel Xeon)."]}